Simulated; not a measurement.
{"formula": "AuGeAs", "space_group": "C2", "property": "Pockels effect", "method": {"name": "r²SCAN perturbation theory for χ⁽²⁾, the Raman tensors, the Born charges and the vibrations at Γ, in a clamped cell at 0 K and at low optical frequency", "program": "The DFT code, with our own scripts for combining those by Veithen, Gonze and Ghosez's formula", "known_error": "The error of these figures isn't known, since our tests against measurement counted no such run."}, "notes": ["The values leave out spin–orbit coupling."], "caution": "Some of these results are doubtful; see the notes after them.", "values": {"largest_r_pm_per_V": null, "largest_n3r_pm_per_V": null, "largest_n3r_over_the_permittivity_along_the_field_pm_per_V": null}, "structure": {"cell": {"a": 7.51, "b": 6.267, "c": 6.338, "beta": 118.85}, "sites": [["Au", "4c", 0.2486, 0, 0.2468], ["Ge", "4c", 0.1858, 0.3693, 0.0791], ["As", "4c", 0.1853, 0.1255, 0.5851]], "relaxed_in": "r²SCAN", "starting_structure": "a calculated one from the Materials Project"}, "ground_state": {"method": "r²SCAN", "program": "dft", "energy_above_hull_meV_per_atom": 36, "magnetic_order": "none"}, "notes_on_the_results": {"notes": ["This run failed a check, so its figures are only in these notes, as calculated, and aren't given as values. In r²SCAN the gap is only 0.26 eV, under our limit of 0.3 eV, below which a response of third order may be far off. In r²SCAN the least direct gap is only 0.56 eV, under our limit of 0.7 eV, below which a response of third order depends strongly on the gap, and may not be converged.", "The electrons' response keeps r²SCAN's own gap, which is about 0.7 eV on its k-mesh, though a mesh can miss the band edges. The cell is clamped, as above its acoustic resonances, so the part that a piezoelectric strain adds is left out.", "r in pm/V, with its electrons' and its ions' parts in brackets, and x along a, y along b and z normal to both: r₃₂ = +4.50 (+4.71, −0.20), r₄₃ = +3.53 (+3.28, +0.24), r₂₂ = +3.42 (+3.89, −0.46), r₆₃ = +1.68 (+1.54, +0.14), r₁₂ = −1.60 (−1.19, −0.41), r₆₁ = −1.16 (−1.07, −0.09), and the other independent entries are smaller.", "The largest coefficient for any polarisation of the light and direction of the field is 5.62 pm/V, for light polarised at θ = 42° from z and φ = 73° from x, and a field at θ = 48° from z and φ = 95° from x. The clamped permittivity along that field is 31.5.", "Of that coefficient, taken as positive, the electrons give +5.79 pm/V and the ions −0.17. The ions' largest parts come from the vibrations at 199 cm⁻¹ (−0.17 pm/V, with its kinetic energy 56% on As and 44% on Ge), 68 cm⁻¹ (−0.13 pm/V, with 96% on Au) and 260 cm⁻¹ (−0.11 pm/V, with 53% on As and 47% on Ge).", "The electrons' refractive index n at low frequency is 3.709 for light polarised at θ = 56° from z and φ = 0° from x; 5.360 at θ = 34° from z and φ = 180° from x; 5.580 along b (x lies along a, and z is normal to a and b). A field E changes the refractive index n by −n³rE/2.", "The product n³r reaches 717 pm/V, for light polarised at θ = 55° from z and φ = 94° from x, and a field at θ = 50° from z and φ = 89° from x. There n is 5.296 and r is 4.83 pm/V, of which the electrons give +4.95 pm/V and the ions −0.12. The ions' largest parts come from the vibrations at 199 cm⁻¹ (−0.26 pm/V, with its kinetic energy 56% on As and 44% on Ge) and 260 cm⁻¹ (−0.10 pm/V, with 53% on As and 47% on Ge).", "The ratio of n³r to the clamped permittivity along the field reaches 28.3 pm/V, for light polarised at θ = 53° from z and φ = 98° from x, and a field at θ = 42° from z and φ = 35° from x. There n is 5.316, the clamped permittivity is 19.9, and r is 3.75 pm/V, of which the electrons give +3.68 pm/V and the ions +0.08. The ions' largest parts come from the vibrations at 118 cm⁻¹ (+0.12 pm/V, with its kinetic energy 41% on Au, 30% on Ge and 29% on As) and 199 cm⁻¹ (−0.11 pm/V, with 56% on As and 44% on Ge).", "The remaining notes are on the crystal's structure and ground state.", "The crystal lies 36 meV per atom above another structure of this formula, one from our own calculations in space group Cc.", "In r²SCAN, a gap as narrow as this crystal's is often half the real one, or less."]}, "run_times": {"this_property": ["r²SCAN DFPT Raman tensors and χ⁽²⁾ with their ground state (6 atoms, 100 k-points, 567-point k-mesh for the density and further k-points of its own for the field's response): 35 min on 16 vCPUs (AMD EPYC).", "r²SCAN DFPT Γ-point phonons, permittivity and Born charges with their ground state (6 atoms, 300 k-points, 1,690-point k-mesh for the density and further k-points of its own for the field's response): 3.8 min on 16 vCPUs (AMD EPYC).", "Together these used 10 vCPU-hours."]}}